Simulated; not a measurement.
{"formula": "C14H16CuN8O10", "space_group": "P-1", "property": "band gap and magnetic moments under pressure", "method": {"name": "r²SCAN+rVV10, from cells of slightly less and more volume with the shape and atoms relaxed, at 0 K", "program": "dft", "known_error": "In our tests of r²SCAN on nine mostly stiff crystals without moments, the gap's dE/d ln V was on average 1.0 eV from the measured one and its dE/dP 7 meV per GPa, though a soft crystal's error per GPa can be many times that, and those tests say nothing of a magnet's slopes."}, "notes": ["Its molecules, chains or layers are only weakly bound to one another, so the modulus, and any slope per GPa, is rough.", "The remaining notes are on the crystal's structure and ground state.", "r²SCAN binds monovalent Cu in oxides too weakly against divalent Cu and the metal, by about 0.1 eV for each Cu atom in our test against measurement. So it makes Cu₂O unstable against CuO and Cu, though the real one is stable.", "Without a U, the gap in r²SCAN+rVV10 of a compound with moments on an open d shell can be several times too narrow.", "r²SCAN+rVV10 can choose the wrong magnetic order, or give one to a crystal that really has none."], "caution": "The crystal's structure or ground state is in some doubt; see the notes after the results.", "values": {"gap_slope_with_pressure_meV_per_GPa": -88.5, "gap_slope_with_log_volume_eV": 1.87, "least_direct_gap_slope_with_log_volume_eV": 1.73, "log_moment_slope_with_log_volume": null, "hydrostatic_bulk_modulus_GPa": 21.1}, "structure": {"cell": {"a": 6.864, "b": 7.335, "c": 9.742, "alpha": 71.12, "beta": 89.82, "gamma": 76.86}, "sites": [["Cu", "1a", 0, 0, 0], ["C", "2i", 0.2864, 0.669, 0.2136], ["C", "2i", 0.2794, 0.534, 0.7462], ["C", "2i", 0.3035, 0.0895, 0.6403], ["C", "2i", 0.3031, 0.6123, 0.4785], ["C", "2i", 0.3808, 0.9164, 0.8681], ["C", "2i", 0.3966, 0.5239, 0.619], ["C", "2i", 0.4044, 0.588, 0.3594], ["O", "2i", 0.035, 0.2896, 0.047], ["O", "2i", 0.1171, 0.6799, 0.7155], ["O", "2i", 0.2277, 0.8557, 0.1582], ["O", "2i", 0.2467, 0.5453, 0.1613], ["O", "2i", 0.3308, 0.4129, 0.8684], ["N", "2i", 0.1443, 0.1314, 0.7088], ["N", "2i", 0.194, 0.0203, 0.8525], ["N", "2i", 0.354, 0.1157, 0.3018], ["N", "2i", 0.4539, 0.9562, 0.7354], ["H", "2i", 0.0788, 0.639, 0.0299], ["H", "2i", 0.0498, 0.6811, 0.8082], ["H", "2i", 0.1498, 0.3362, 0.0013], ["H", "2i", 0.1483, 0.6963, 0.4612], ["H", "2i", 0.2607, 0.0501, 0.2629], ["H", "2i", 0.3177, 0.1435, 0.5243], ["H", "2i", 0.3146, 0.2663, 0.2503], ["H", "2i", 0.4636, 0.8141, 0.9677]], "relaxed_in": "r²SCAN+rVV10", "starting_structure": "a measured one from the Crystallography Open Database"}, "ground_state": {"method": "r²SCAN+rVV10", "program": "dft", "energy_above_hull_meV_per_atom": 224, "band_gap_eV": 1.54, "magnetic_order": "ferromagnetic", "kind_of_order_is_decided_in_this_method": false}, "notes_on_the_results": {"notes": ["With 2% less and more volume (steps of 0.02 in ln V), and the shape and atoms relaxed, in the same magnetic order, the pressure changes by +0.45 and −0.39 GPa, which is a bulk modulus of 21.1 GPa. Each 1% of volume changes a by 0.61%, b by 0.51% and c by 0.03%, and the angles too.", "The r²SCAN+rVV10 gap changes by −39 meV when squeezed and by +36 meV when stretched, so dE/d ln V is 1.87 eV and dE/dP is −88.5 meV per GPa.", "The least direct gap changes by −36 meV when squeezed and by +33 meV when stretched, so its dE/d ln V is 1.73 eV and its dE/dP is −81.6 meV per GPa.", "The moments are too weak for a slope, at 0.023 μB per atom. From the squeezed cell to the stretched one, the integral of the spin density's size is 0.023, 0.023 and 0.023 μB per atom.", "The remaining notes are on the crystal's structure and ground state.", "Its volume ends 5% smaller than in the measured structure from which it began. The calculation leaves out thermal and zero-point expansion.", "The magnetic order is undecided, since the lowest states are too close to rank with confidence.", "The gap depends on the order: in r²SCAN+rVV10 and on the same k-points, another state, with opposed spins and no net moment, has a gap that is 0.15 eV wider."]}, "run_times": {"this_property": ["r²SCAN+rVV10 relaxation in a fixed cell, 11 runs (49 atoms, 100 k-points, spin-polarised): from 53 s (1 step) to 3.2 min (9 steps) on 16 vCPUs (AMD EPYC), summing to 24 min.", "r²SCAN+rVV10 single point with band energies, 3 runs (49 atoms, 100 k-points, spin-polarised): from 34 s to 56 s (both of those: bands at 52 k-points) on 16 vCPUs (AMD EPYC), summing to 2.2 min.", "Together these used 6.9 vCPU-hours."]}}